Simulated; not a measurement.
{"formula": "Li2Cu2TeO6", "space_group": "C2/m", "property": "surface energy and band edges", "of": {"face": "(0 0 1)", "termination": "half a plane of Li, with 2 O at 1.23 Å beneath it as cut", "pattern": "2 of 2 that end so"}, "method": {"name": "r²SCAN on a slab, with HSE06 for the band edges that are marked so", "program": "dft", "known_error": "Magnets with a gap are untested, and on ten faces of other crystals ionisation energies were on average 0.8 eV too low in r²SCAN and 0.4 eV off in HSE06, and up to 1.7 and 1.1 too low."}, "notes": ["The slab was started in the crystal's magnetic order, and no other was tried at the face.", "The moments are sizes, for each element's outermost atoms, however deep those lie. Each is within a sphere whose radius is about 0.4 of its atom's shortest bond, so a change in that bond at the face changes the value by that alone.", "The cut leaves half of one plane on each side, and a face that ends in a whole plane can have very different values.", "The cut breaks 24.6 Li–O (2.04 to 2.39 Å) bonds per nm², for the two new faces together.", "The slab's atoms weren't shaken in DFT, so any distortion that orders the orbitals at the face may have been missed. In our tests with a U on six faces whose ions have a choice of orbitals, shaking lowered two surface energies, by 12 and 23%.", "The slab is bare and stoichiometric. A learned potential (PET-OMat) chose its cut and starting positions, from which r²SCAN relaxed it, with its middle held. A reconstruction may have been missed.", "The values leave out spin–orbit coupling.", "The remaining notes are on the crystal's structure and ground state.", "r²SCAN can choose the wrong magnetic order, or give one to a crystal that really has none."], "caution": "The crystal's structure or ground state is in some doubt; see the notes after the results.", "values": {"surface_energy_J_per_m2": 0.6, "ionisation_energy_eV": 4.32, "electron_affinity_eV": 2.72, "ionisation_energy_hse06_eV": 5.59, "electron_affinity_hse06_eV": 1.67, "gap_at_face_eV": 1.61, "tensile_surface_stress_averaged_over_directions_N_per_m": -0.3, "outer_atoms_move_out_from_slab_middle_A": {"Li": -0.39}, "moment_within_spheres_of_topmost_atoms_μB": {"Cu": 0.65}, "their_moment_within_spheres_in_the_crystal_μB": {"Cu": 0.65}}, "structure": {"cell": {"a": 5.685, "b": 8.59, "c": 5.356, "beta": 115.76}, "sites": [["Li", "4g", 0, 0.1999, 0], ["Cu", "4h", 0, 0.3366, 0.5], ["Te", "2c", 0, 0, 0.5], ["O", "4i", 0.2374, 0, 0.3202], ["O", "8j", 0.1936, 0.1662, 0.7444]], "relaxed_in": "r²SCAN", "starting_structure": "a calculated one from the Materials Project", "slab": {"atoms": 110, "thickness_A": 24.1, "surface_cell": {"a": 5.15, "b": 9.55, "gamma": 83.2}}}, "ground_state": {"method": "r²SCAN", "program": "dft", "energy_above_hull_meV_per_atom": 16, "magnetic_order": "antiferromagnetic"}, "notes_on_the_results": {"notes": ["Another cut of this face gives 0.6 J/m².", "The remaining notes are on the crystal's structure and ground state.", "Without a U, the gap in r²SCAN of a compound with moments on an open d shell can be several times too narrow."]}, "run_times": {"this_property": ["The learned potential PET-OMat, first guess at the structure, which DFT may not use (22 atoms): 14 s on 4 vCPUs (AMD EPYC).", "The learned potential PET-OMat, screening and relaxations of candidate slabs, 5 runs: from 9 s (at most 96 atoms) to 7.2 min (at most 96 atoms, 10 faces) on 16 vCPUs (AMD EPYC), summing to 18 min.", "r²SCAN relaxation in a fixed cell, 8 runs (spin-polarised, cell with vacuum): from 45 s (44 atoms, 12 k-points, 7 steps) to 2.9 min (176 atoms, 4 k-points, 5 steps) on 16 vCPUs (AMD EPYC), summing to 12 min.", "r²SCAN single point, 15 runs (spin-polarised): from 10 s (22 atoms, 44 k-points) to 2.1 min (176 atoms, 4 k-points, cell with vacuum) on 16 vCPUs (AMD EPYC), summing to 12 min.", "r²SCAN single point with band energies, 5 runs (spin-polarised): from 9 s (22 atoms, 32 k-points, bands at 1 k-point) to 6.0 min (176 atoms, 4 k-points, bands at 14 k-points, cell with vacuum) on 16 vCPUs (AMD EPYC), summing to 15 min.", "HSE06 single point with band energies (22 atoms, 32 k-points, bands at 5 k-points, spin-polarised): 75 s on 16 vCPUs (AMD EPYC).", "HSE06 single point, 4 runs (spin-polarised, cell with vacuum): from 2.6 min (44 atoms, 9 k-points) to 10 min (110 atoms, 4 k-points) on 16 vCPUs (AMD EPYC), summing to 21 min.", "Together these used 21 vCPU-hours.", "These runs were for 4 cuts of its faces together."]}}